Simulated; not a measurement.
{"formula": "La4GaBiN", "space_group": "Cmcm", "property": "orbital make-up of the electronic states", "method": {"name": "r²SCAN+rVV10, with Löwdin's projections of the states", "program": "our DFT code", "known_error": "In our tests on 61 crystals, our DFT code and VASP agreed within 0.05 eV on a centre and 1 point on a share nine times in ten, but another choice of orbitals often changes a share by 10 to 60% of itself, and typically moves a centre by 0.1 eV, or by 0.3 for an early metal's d and 0.7 for a metal's p."}, "notes": ["Our DFT code projects the states on free atoms' orbitals, made orthogonal by Löwdin's method, and our own script averages over energy, so counts and shares are approximate.", "A shell's centre is the mean energy of the middle 80% of its filled states, over all its element's atoms, and its marks are the means around their 10% and 90% points. Its count includes its share of the bonds, so a formally empty shell has one too.", "What a shell has below the lowest energy that is counted, as in the 2s bands of N, O and F, is left out, so its count can be short.", "Energies are from the Fermi level, and states are counted down to −12 eV, or −17 for Ga 4s and Bi 6s. A shell may have gaps between its marks, so its centre is a mean and needn't be a level. Weight in a distant band can pull a mark far out, and the centre too.", "Densities of states are of both spins, and are converged to about 5%, except beside narrow peaks and in dips. Those at the Fermi level are averaged over about 0.1 eV, so beside a steep edge they take in its tail.", "The rest of the states lies in shells that aren't named, such as most elements' outer s, or in no orbital, as between the atoms. Most metals' empty p shells aren't projected on, so their neighbours' counts and shares take in part of that weight.", "The d shell of La is wide enough to take in part of the neighbours' states, so its weight in the filled states and at the Fermi level can be too high.", "The f shell of La is empty in the free atom, so its count is mixed in from other states, and its weight in the filled states and at the Fermi level depends much on the projection.", "These states are calculated without spin–orbit coupling, which would split Bi 6p."], "structure": {"cell": {"a": 6.889, "b": 17.359, "c": 6.882}, "sites": [["La", "4c", 0, 0.0598, 0.25], ["La", "4c", 0, 0.4142, 0.25], ["La", "8d", 0.25, 0.25, 0], ["Ga", "4c", 0, 0.8835, 0.25], ["Bi", "4c", 0, 0.6081, 0.25], ["N", "4c", 0, 0.2787, 0.25]], "relaxed_in": "r²SCAN+rVV10", "starting_structure": "a calculated one from the Alexandria database"}, "values": {"filled_shells": {"La 5d": {"electrons_per_atom": 1.9, "centre_eV": -2.19, "lower_mark_eV": -5.0, "upper_mark_eV": -0.4}, "La 4f": {"electrons_per_atom": 0.2, "centre_eV": -2.09, "lower_mark_eV": -4.0, "upper_mark_eV": -0.4}, "Ga 4s": {"electrons_per_atom": 1.2, "centre_eV": -5.79, "lower_mark_eV": -6.1, "upper_mark_eV": -5.2}, "Ga 4p": {"electrons_per_atom": 2.3, "centre_eV": -1.2, "lower_mark_eV": -2.1, "upper_mark_eV": -0.6}, "Bi 6s": {"electrons_per_atom": 1.6, "centre_eV": -11.11, "lower_mark_eV": -11.3, "upper_mark_eV": -11.0}, "Bi 6p": {"electrons_per_atom": 3.7, "centre_eV": -2.67, "lower_mark_eV": -3.5, "upper_mark_eV": -1.8}, "N 2p": {"electrons_per_atom": 3.8, "centre_eV": -3.42, "lower_mark_eV": -4.4, "upper_mark_eV": -2.3}}, "states_at_the_fermi_level_per_eV_per_atom": 0.7, "mean_states_per_eV_per_atom_in_ranges_from_the_fermi_level": {"−1.5 to 0 eV": 0.52, "−0.3 to 0 eV": 0.39, "0 to 0.3 eV": 1.27, "0 to 1.5 eV": 1.92}, "shares_at_the_fermi_level_percent": {"La 5d": 77, "La 4f": 8, "Ga 4p": 6, "N 2p": 2, "Bi 6p": 2, "the rest": 5}, "states_at_the_fermi_level_per_eV_per_atom_of_its_element": {"La 5d": 0.94, "La 4f": 0.099, "Ga 4s": 0.015, "Ga 4p": 0.32, "Bi 6s": 0.006, "Bi 6p": 0.083, "N 2p": 0.086}}, "ground_state": {"method": "r²SCAN+rVV10", "program": "our DFT code", "energy_above_hull_meV_per_atom": 70, "magnetic_order": "none"}, "notes_on_the_results": {"notes": ["Within 1.5 eV of the Fermi level the density of states, per eV and atom and averaged over about 0.1 eV, is highest (5.41) at +1.40 eV. Within 1.5 eV of the Fermi level it is lowest (0.21) at −0.40 eV."]}, "run_times": {"this_property": ["Our DFT code, r²SCAN+rVV10 single point with density of states (14 atoms, 180 k-points, 10×10×10 k-mesh for the density of states): 50 s on 16 vCPUs (AMD EPYC)."]}}